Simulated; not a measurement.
{"formula": "Ba6PdS5", "space_group": "C2/m", "property": "spin–orbit splittings at the band edges", "method": {"name": "r²SCAN with spin–orbit coupling", "program": "dft", "known_error": "In our tests on 11 semiconductors with no atom heavier than tellurium, r²SCAN's split-off energies were typically 5% under the measured ones (in Carrier and Wei, arXiv:cond-mat/0403409), while its gaps are usually too narrow, and its spin splittings have had only one test against measurement (Sakano et al., arXiv:1205.3005)."}, "notes": ["The bands, and so the gap, were made self-consistent with spin–orbit coupling, with no atom moved.", "The crystal has an inversion, which with time reversal keeps every level twofold, so no band's spins are split.", "Coordinates of k are in the reciprocal axes of the conventional cell.", "The remaining notes are on the crystal's structure and ground state.", "The gap in r²SCAN+rVV10 is typically 20 to 30% too narrow, by our tests."], "structure": {"cell": {"a": 7.839, "b": 13.577, "c": 7.838, "beta": 109.48}, "sites": [["Ba", "4i", 0.2517, 0, 0.7485], ["Ba", "8j", 0.2488, 0.3323, 0.7495], ["Pd", "2a", 0, 0, 0], ["S", "2d", 0, 0.5, 0.5], ["S", "4g", 0, 0.3335, 0], ["S", "4h", 0, 0.167, 0.5]], "relaxed_in": "r²SCAN+rVV10", "starting_structure": "a calculated one from the Alexandria database"}, "values": {"r²SCAN_gap_without_the_coupling_eV": 1.87, "r²SCAN_gap_with_the_coupling_eV": 1.87, "valence_top_at": "zone-boundary point k = (0, 0, 0.5)", "conduction_bottom_at": "zone-boundary point k = (0.5, 0.5, −0.5)", "valence_spin_splitting_meV": 0, "valence_spin_splitting_coefficient_α_eV_Å": 0, "conduction_spin_splitting_meV": 0, "conduction_spin_splitting_coefficient_α_eV_Å": 0}, "ground_state": {"method": "r²SCAN+rVV10", "program": "dft", "energy_above_hull_meV_per_atom": 41, "magnetic_order": "none"}, "notes_on_the_results": {"notes": ["Without the coupling, neither edge is a threefold level that lies clear of the other bands, so no split-off energy is given."]}, "run_times": {"this_property": ["r²SCAN single point (12 atoms, 3×3×3 k-mesh): 10 s on 4 vCPUs (AMD EPYC).", "r²SCAN single point (12 atoms, 5×5×5 k-mesh): 11 s on 16 vCPUs (AMD EPYC).", "r²SCAN single point with band energies, 2 runs (12 atoms, 3×3×3 k-mesh): 14 s (bands at 82 k-points) and 17 s (bands at 66 k-points) on 16 vCPUs (AMD EPYC).", "r²SCAN+SOC single point with band energies (12 atoms, 3×3×3 k-mesh, with a search for the band edges over many further k-points): 19 s on 16 vCPUs (AMD EPYC).", "Together these used 17 vCPU-minutes."]}}